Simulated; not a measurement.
{"formula": "Sr5SnS6", "space_group": "C2/m", "property": "dielectric response", "method": {"name": "r²SCAN perturbation theory for the field, and r²SCAN+rVV10 finite displacements for the vibrations, at 0 K", "program": "dft", "known_error": "In our tests against measurements, in r²SCAN, electronic permittivities of main-group and closed-shell compounds were typically 4% too high (65 crystals), and static ones from 20 to 40 were 16% off (20, mostly measured at room temperature)."}, "notes": ["The indices and the reflectance, at normal incidence, hold well below the gap and above the vibrations, and the polarisability is by Clausius and Mossotti's relation. A single permittivity is a mean over directions, and the single index and the reflectance follow from the mean electronic permittivity. The principal indices are listed lowest first, and the birefringence is their spread.", "Tensors have x along a and y in the plane of a and b, and a Born tensor is that of the atom at its site's listed position, with a row for each direction of the field. An element's sites are numbered in the structure's order.", "The listed frequencies are harmonic, at Γ and transverse, with each degenerate set given once. Stability away from Γ wasn't calculated.", "The values leave out spin–orbit coupling.", "The remaining notes are on the crystal's structure and ground state.", "The gap in r²SCAN+rVV10 is typically 20 to 30% too narrow, by our tests."], "values": {"static_permittivity": 23.0, "electronic_permittivity": 5.17, "ionic_permittivity": 17.8, "refractive_index": 2.27, "principal_refractive_indices": [2.273, 2.273, 2.276], "birefringence": 0.004, "reflectance_below_the_gap": 0.151, "electronic_polarisability_Å3_per_formula_unit": 44.8, "static_permittivity_tensor": [[24.7, 0, 2.5], [0, 20.4, 0], [2.5, 0, 23.8]], "electronic_permittivity_tensor": [[5.18, 0, -0.01], [0, 5.17, 0], [-0.01, 0, 5.17]], "born_charges_e": [{"site": "Sr1", "mean": 2.45, "tensor": [[2.65, 0, 0.02], [0, 1.98, 0], [0.01, 0, 2.7]]}, {"site": "Sr2", "mean": 2.45, "tensor": [[2.15, 0, -0.01], [0, 2.49, 0], [0, 0, 2.7]]}, {"site": "Sr3", "mean": 2.29, "tensor": [[2.47, 0, 0], [0, 2.47, 0], [0, 0, 1.92]]}, {"site": "Sn", "mean": 3.61, "tensor": [[3.64, 0, -0.01], [0, 3.62, 0], [0, 0, 3.56]]}, {"site": "S1", "mean": -2.59, "tensor": [[-2.93, 0, 0.5], [0, -2.26, 0], [0.47, 0, -2.58]]}, {"site": "S2", "mean": -2.59, "tensor": [[-2.42, 0.33, -0.25], [0.26, -2.75, 0.43], [-0.24, 0.41, -2.59]]}], "infrared_active_frequencies_cm-1": [55, 64, 68, 106, 108, 109, 133, 139, 141, 151, 154, 178, 202, 203, 207, 209, 223, 234], "permittivity_that_each_adds": [4.58, 2.85, 2.43, 0.0, 0.04, 0.01, 0.75, 0.19, 1.05, 1.61, 1.53, 0.0, 0.87, 0.75, 0.83, 0.21, 0.12, 0.0], "other_optical_frequencies_cm-1": [106, 111, 112, 116, 146, 146, 182, 185, 200, 203, 214, 218, 221, 230, 250], "highest_polar_longitudinal_frequency_cm-1": 288}, "structure": {"cell": {"a": 7.336, "b": 12.705, "c": 7.334, "beta": 109.46}, "sites": [["Sr", "2a", 0, 0, 0], ["Sr", "4g", 0, 0.3346, 0], ["Sr", "4h", 0, 0.1669, 0.5], ["Sn", "2d", 0, 0.5, 0.5], ["S", "4i", 0.2512, 0, 0.7485], ["S", "8j", 0.2488, 0.3342, 0.7492]], "relaxed_in": "r²SCAN+rVV10", "starting_structure": "a calculated one from the Alexandria database"}, "ground_state": {"method": "r²SCAN+rVV10", "program": "dft", "energy_above_hull_meV_per_atom": 31, "magnetic_order": "none"}, "notes_on_the_results": {"notes": ["Of the 17.8 that the ions add to the mean permittivity, 4.58 comes from the vibration at 55 cm⁻¹ (kinetic energy 62% Sn, 21% Sr and 17% S), 2.85 from that at 64 cm⁻¹ (66% Sn, 21% Sr and 13% S) and 2.43 from that at 68 cm⁻¹ (70% Sn, 19% Sr and 11% S). The polar vibrations' mean frequency, weighted by what each adds and taken over inverse squares, is 77 cm⁻¹.", "The lowest optical vibration's kinetic energy is 62% Sn, 21% Sr and 17% S, and the highest one's 100% S.", "The structure's symmetry forbids piezoelectricity."]}, "run_times": {"this_property": ["r²SCAN+rVV10 finite-difference Γ-point phonons with their ground state (12 atoms, 60 k-points): 96 s on 16 vCPUs (AMD EPYC).", "r²SCAN DFPT permittivity and Born charges with their ground state (12 atoms, 60 k-points, further k-points of its own for the field's response): 27 s on 16 vCPUs (AMD EPYC).", "Together these used 33 vCPU-minutes."]}}